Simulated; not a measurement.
{"formula": "Li3AgTh2Te6", "space_group": "C2/m", "property": "orbital make-up of the electronic states", "method": {"name": "r²SCAN+rVV10, with Löwdin's projections of the states", "program": "our DFT code", "known_error": "In our tests on 61 crystals, our DFT code and VASP agreed within 0.05 eV on a centre and 1 point on a share nine times in ten, but another choice of orbitals often changes a share by 10 to 60% of itself, and typically moves a centre by 0.1 eV, or by 0.3 for an early metal's d and 0.7 for a metal's p."}, "notes": ["Our DFT code projects the states on free atoms' orbitals, made orthogonal by Löwdin's method, and our own script averages over energy, so counts and shares are approximate.", "A shell's centre is the mean energy of the middle 80% of its filled states, over all its element's atoms, and its marks are the means around their 10% and 90% points. Its count includes its share of the bonds, so a formally empty shell has one too.", "Energies are from the valence-band top, and states are counted down to −12 eV, or −17 for Th 6d, Te 5s and Te 5p. A shell may have gaps between its marks, so its centre is a mean and needn't be a level. Weight in a distant band can pull a mark far out, and the centre too.", "The shares of the highest filled and the lowest empty state are means over any states that are degenerate with them. Those within 0.3 eV can differ, since a flatter band nearby can outweigh that state.", "In reality the 5f states of Th are much changed by spin–orbit coupling and by correlation, which are left out, so their figures are only a rough guide.", "The rest of the states lies in shells that aren't named, such as most elements' outer s, or in no orbital, as between the atoms. Most metals' empty p shells aren't projected on, so their neighbours' counts and shares take in part of that weight.", "The d shell of Th is wide enough to take in part of the neighbours' states, so its weight in the filled states can be too high.", "The f shell of Th is empty in the free atom, so its count is mixed in from other states, and its weight in the filled states depends much on the projection.", "r²SCAN puts the empty f levels of Th too low, so their share of the lowest empty states can be too high.", "These states are calculated without spin–orbit coupling, which would split Te 5p, Th 5f and Th 6d.", "The remaining notes are on the crystal's structure and ground state.", "r²SCAN+rVV10 puts Cu's and Ag's filled d levels too high, so such a compound's gap is typically 0.6 to 1.1 eV too narrow, and can close."], "structure": {"cell": {"a": 7.579, "b": 13.129, "c": 7.465, "beta": 109.8}, "sites": [["Li", "2a", 0, 0, 0], ["Li", "4g", 0, 0.3296, 0], ["Ag", "2d", 0, 0.5, 0.5], ["Th", "4h", 0, 0.1663, 0.5], ["Te", "4i", 0.2537, 0, 0.7624], ["Te", "8j", 0.2481, 0.166, 0.2416]], "relaxed_in": "r²SCAN+rVV10", "starting_structure": "a calculated one from the Alexandria database"}, "values": {"filled_shells": {"Ag 4d": {"electrons_per_atom": 9.9, "centre_eV": -3.44, "lower_mark_eV": -3.9, "upper_mark_eV": -2.1}, "Th 6d": {"electrons_per_atom": 2.4, "centre_eV": null, "lower_mark_eV": null, "upper_mark_eV": -1.2}, "Th 5f": {"electrons_per_atom": 0.6, "centre_eV": -1.3, "lower_mark_eV": -3.8, "upper_mark_eV": -0.4}, "Te 5s": {"electrons_per_atom": 1.7, "centre_eV": -10.44, "lower_mark_eV": -10.9, "upper_mark_eV": -9.1}, "Te 5p": {"electrons_per_atom": 4.7, "centre_eV": -2.06, "lower_mark_eV": -3.6, "upper_mark_eV": -0.7}}, "shares_within_0.3_eV_of_the_valence_band_top_percent": {"Te 5p": 75, "Ag 4d": 11, "Th 5f": 6, "Th 6d": 5, "Te 5s": 1, "the rest": 3}, "shares_within_0.3_eV_of_the_conduction_band_bottom_percent": {"Th 6d": 65, "Th 5f": 13, "Te 5p": 10, "the rest": 12}, "shares_of_the_highest_filled_state_percent": {"Te 5p": 73, "Th 5f": 12, "Ag 4d": 10, "Th 6d": 4, "the rest": 1}, "shares_of_the_lowest_empty_state_percent": {"Th 6d": 75, "Te 5p": 9, "Th 5f": 5, "Ag 4d": 1, "the rest": 10}}, "ground_state": {"method": "r²SCAN+rVV10", "program": "our DFT code", "energy_above_hull_meV_per_atom": 42, "magnetic_order": "none"}, "notes_on_the_results": {"notes": ["Part of Th 6d lies far down, among the s bands, which pull its lower mark down to −9.6 eV, and can pull its centre too, which comes out at −3.12 eV, so neither is given as a value."]}, "run_times": {"this_property": ["Our DFT code, r²SCAN+rVV10 single point with density of states (12 atoms, 4×4×4 k-mesh, 648-point k-mesh for the density of states): 57 s on 16 vCPUs (Intel Xeon)."]}}